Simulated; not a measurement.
{"formula": "RhIrGa2", "space_group": "P4/mmm", "property": "orbital make-up of the electronic states", "method": {"name": "r²SCAN, with Löwdin's projections of the states", "program": "our DFT code", "known_error": "In our tests on 61 crystals, our DFT code and VASP agreed within 0.05 eV on a centre and 1 point on a share nine times in ten, but another choice of orbitals often changes a share by 10 to 60% of itself, and typically moves a centre by 0.1 eV, or by 0.3 for an early metal's d and 0.7 for a metal's p."}, "notes": ["Our DFT code projects the states on free atoms' orbitals, made orthogonal by Löwdin's method, and our own script averages over energy, so counts and shares are approximate.", "A shell's centre is the mean energy of the middle 80% of its filled states, over all its element's atoms, and its marks are the means around their 10% and 90% points. Its count includes its share of the bonds, so a formally empty shell has one too.", "Energies are from the Fermi level, and states are counted down to −12 eV, or −17 for Ga 4s and Ga 4p. A shell may have gaps between its marks, so its centre is a mean and needn't be a level. Weight in a distant band can pull a mark far out, and the centre too.", "Densities of states are of both spins, and are converged to about 5%, except beside narrow peaks and in dips. Those at the Fermi level are averaged over about 0.1 eV, so beside a steep edge they take in its tail.", "The rest of the states lies in shells that aren't named, such as most elements' outer s, or in no orbital, as between the atoms. Most metals' empty p shells aren't projected on, so their neighbours' counts and shares take in part of that weight.", "These states are calculated without spin–orbit coupling, which would split Ir 5d."], "structure": {"cell": {"a": 4.279, "c": 2.993}, "sites": [["Rh", "1a", 0, 0, 0], ["Ir", "1c", 0.5, 0.5, 0], ["Ga", "2e", 0, 0.5, 0.5]], "relaxed_in": "r²SCAN", "starting_structure": "a calculated one from the Alexandria database"}, "values": {"filled_shells": {"Rh 4d": {"electrons_per_atom": 8.4, "centre_eV": -3.25, "lower_mark_eV": -5.9, "upper_mark_eV": -1.6}, "Ir 5d": {"electrons_per_atom": 8.1, "centre_eV": -3.66, "lower_mark_eV": -6.5, "upper_mark_eV": -1.7}, "Ga 4s": {"electrons_per_atom": 1.0, "centre_eV": -8.54, "lower_mark_eV": -11.0, "upper_mark_eV": -4.7}, "Ga 4p": {"electrons_per_atom": 2.1, "centre_eV": -5.32, "lower_mark_eV": -9.5, "upper_mark_eV": -2.1}}, "states_at_the_fermi_level_per_eV_per_atom": 0.43, "mean_states_per_eV_per_atom_in_ranges_from_the_fermi_level": {"−1.5 to 0 eV": 0.22, "−0.3 to 0 eV": 0.26, "0 to 0.3 eV": 0.46, "0 to 1.5 eV": 0.47}, "shares_at_the_fermi_level_percent": {"Rh 4d": 43, "Ir 5d": 26, "Ga 4p": 16, "Ga 4s": 9, "the rest": 6}, "states_at_the_fermi_level_per_eV_per_atom_of_its_element": {"Rh 4d": 0.73, "Ir 5d": 0.45, "Ga 4s": 0.073, "Ga 4p": 0.14}}, "ground_state": {"method": "r²SCAN", "program": "our DFT code", "energy_above_hull_meV_per_atom": 4, "magnetic_order": "none"}, "notes_on_the_results": {"notes": ["Within 1.5 eV of the Fermi level the density of states, per eV and atom and averaged over about 0.1 eV, is highest (0.69) at +0.55 eV. It stays above half of that from −0.08 to +1.43 eV. Within 1.5 eV of the Fermi level it is lowest (0.17) at −0.30 eV."]}, "run_times": {"this_property": ["Our DFT code, r²SCAN single point with density of states (4 atoms, 768 k-points, 4,950-point k-mesh for the density of states): 19 s on 4 vCPUs (AMD EPYC)."]}}